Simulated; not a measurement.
{"formula": "CaY2ZrO6", "space_group": "R3", "property": "point defect", "of": {"defect": "Li on Ca's site"}, "method": {"name": "r²SCAN supercell at one k-point, searched from several starting structures in PBEsol, corrected for its size, and set against HSE06's band edges", "program": "VASP 6.6.1, with our DFT code for the band edges and the permittivity, and pydefect 0.10.1 for the correction", "known_error": "Twenty-four acceptors' levels were 0.26 eV from measured ones on average, and mostly too deep, and localised holes were up to 0.8 eV too deep; formation energies were 0.5 eV off for Schottky and Frenkel pairs, nearly all in halides, and a like calculation of neutral oxygen vacancies was 0.8 eV off."}, "notes": ["Charges from +1 to −1 were calculated, in a supercell of 60 atoms whose images lie 10.0 Å apart. There, at one mean-value k-point, away from Γ, VASP relaxed nine defect structures with PBEsol, and then, with r²SCAN, the best at each charge that the defect held. A relaxation stops, often at its first step in the second functional, once it is predicted to gain under 4 meV more in the first or 8 meV in the second, and that gain is counted. One that runs out of steps may have up to 50 meV left. The size correction (after Kumagai and Oba) uses a static permittivity of 14.8 to 15.3 by axis.", "The remaining notes are on the crystal's structure and ground state.", "The gap in r²SCAN is typically 20 to 30% too narrow, by our tests."], "caution": "Some of these results are doubtful; see the notes after them.", "structure": {"cell": {"a": 5.707, "c": 14.949}, "sites": [["Ca", "3a", 0, 0, 0], ["Y", "3a", 0, 0, 0.2188], ["Y", "3a", 0, 0, 0.7207], ["Zr", "3a", 0, 0, 0.5086], ["O", "9b", 0.01, 0.3697, 0.7807], ["O", "9b", 0.0586, 0.6748, 0.2741]], "relaxed_in": "r²SCAN", "starting_structure": "a calculated one from the Alexandria database"}, "values": {"host_band_gap_eV": 6.23, "stable_charges": [1, 0, -1], "transition_levels": [{"charges": "+1/0", "above_valence_band_eV": null, "below_conduction_band_eV": null}, {"charges": "0/-1", "above_valence_band_eV": 1.14, "below_conduction_band_eV": 5.09, "kind": "hole localised at the defect"}], "formation_energy_with_fermi_level_at_valence_band_top_eV": {"+1": 1.37, "0": 1.92, "-1": 3.06}, "formation_energy_with_fermi_level_in_mid_gap_eV": -0.06, "growth_for_these_energies": {"favours_the_defect": "most", "chemical_potentials_from_elements_at_0_K_eV": {"Li": -2.6, "Ca": -5.43}, "in_equilibrium_with": ["the phases into which the crystal would decompose, in its place", "O₂ gas at 1000 K and 1 bar", "solid Y₂O₃ from the Materials Project", "solid CaZrO₃ from the Materials Project", "solid Li₂ZrO₃ from the Materials Project", "solid Y₄Zr₃O₁₂ from the Materials Project"]}, "unpaired_electrons": {"+1": 0, "0": 1, "-1": 0}, "capture_of_a_carrier": {"charge_before": 0, "captures": "electron", "zero_phonon_line_eV": 5.09, "relaxation_energy_eV": 1.21, "mean_phonon_energy_meV": 51, "huang_rhys_factor": 23.9, "classical_barrier_to_nonradiative_capture_eV": 3.1, "emission_peak_if_radiative_eV": 3.88, "emission_width_at_300_K_eV": 0.67}}, "ground_state": {"method": "r²SCAN", "program": "our DFT code", "energy_above_hull_meV_per_atom": 43, "magnetic_order": "none"}, "notes_on_the_results": {"notes": ["Aligned by the mean electrostatic potential, HSE06's valence-band top lies 0.75 eV below r²SCAN's, and its conduction-band bottom 0.30 eV above r²SCAN's, whose gap is 5.17 eV with the supercell's settings. Unless it is said below, a deep level stays put while those edges move, so its depth changes by that edge's shift.", "The level (+1/0) isn't settled, since if the localised hole comes out too deep, it comes out too near the valence band. The crossing (+1/−1) doesn't depend on that, and lies 0.85 eV above the valence-band top. At the level (0/−1) the hole is localised on a single O (one with 1 Li, 2 Y and 1 Zr neighbours). Its energy is taken from the orbital that it empties, in the distorted cell with that orbital filled, since r²SCAN would spread it out, and moves with the valence-band top from r²SCAN to HSE06.", "At a charge of −1, it has 3 O at 2.08 Å, where Ca had 6 O at 2.29 to 2.46 Å (of which 3 O are now 2.94 Å away), and lies 0.5 Å off the site. At a charge of +1, it has 4 O at 1.98 to 2.44 Å, where Ca had 6 O at 2.29 to 2.46 Å (of which 2 O are now 2.90 Å away), and lies 0.4 Å off the site, and 2 O atoms have moved 0.6 to 0.8 Å off their sites, and two O have formed a bond of 1.52 Å. At a charge of 0 the defect has the localised hole. 71% of its orbital is on one O, with 8% on another O and 7% on one Y nearby. The first O's bond to Li, of 2.08 Å, lengthens by 0.12 Å, its bond to Zr, of 2.17 Å, lengthens by 0.20 Å, and its 2 bonds to Y, of 2.19 to 2.29 Å, lengthen by between 0.11 and 0.16 Å.", "These energies put the crystal 43 meV per atom above its competing phases of other formulas, so it is taken as level with them, which narrows the chemical potentials' range or fixes them.", "At a charge of 0 the defect can capture an electron from the conduction-band bottom, which frees 5.09 eV. The atoms then move, by 2.4 amu^½ Å in mass-weighted distance, and give 1.21 eV to phonons, so the emission peaks at 3.88 eV. Of that relaxation, 0.39 eV is the correction for the cell's size, mostly for the ions' polarisation beyond it. The motion and its forces are only those within the cell. By the forces that set off that motion, the phonons' mean energy is 51 meV, and so the Huang–Rhys factor is 24. That makes the band 0.58 eV wide at half its height in the cold, and 0.67 eV at 300 K. The two states' parabolas cross 3.1 eV up, which is the classical barrier to capture without light. Any error in HSE06's gap passes into these energies. Stiff modes rule the phonons' mean energy, so the Huang–Rhys factor is a lower bound. The electron is taken from its band's edge, though by this method it first traps itself in this crystal, by 0.60 eV, which would lower the zero-phonon line by as much. In our tests in GaN, this method's emission peaks were 0.15 to 0.9 eV too low.", "By this method a hole also traps itself in the perfect crystal, by 0.76 eV, so no more than the rest of its depth binds it to the defect.", "These numbers aren't settled, and are only for information. Counted from the valence-band top, the runs put the level (+1/0) at 0.55 eV.", "O₂ is taken as no richer than at 1000 K and 1 bar, and all else is at 0 K. With the Fermi level less than 3.17 eV below the conduction-band bottom its energy is below zero, so it would form until it had pushed the Fermi level back.", "The charge 0 is stable by only 0.29 eV, which is within this method's error, so it may not be stable at all. This Li has no valence electron left to give once the defect's charge is −1, so at +1 the further holes are on the host's atoms. Only the nearest neighbours are listed, so longer bonds may be left out. HSE06 often makes so wide a gap too narrow, by a few tenths of an eV or, in the widest, by over 2 eV, so levels may lie further from one edge or both than is given, and one just inside the true gap may be missed. The edges' error also passes into the formation energies of charged states, and of those with a shallow or localised carrier."]}, "run_times": {"this_property": ["Our DFT code, r²SCAN single point (10 atoms, 4×4×4 k-mesh): 6 s on 4 vCPUs (AMD EPYC).", "Our DFT code, HSE06 single point with band energies (10 atoms, 50 k-points, bands at 6 k-points): 74 s on 16 vCPUs (AMD EPYC).", "Our DFT code, r²SCAN single point with band energies (10 atoms, 5×5×5 k-mesh, bands at 4 k-points): 5 s on 4 vCPUs (AMD EPYC).", "Our DFT code, r²SCAN DFPT Γ-point phonons, permittivity and Born charges with their ground state (10 atoms, 4×4×4 k-mesh, further k-points of its own for the field's response): 19 s on 16 vCPUs (AMD EPYC).", "pydefect, finite-size charge corrections, 14 runs: 2 to 3 s each on 4 vCPUs (AMD EPYC), summing to 30 s.", "Its runs, timed or not, include those on the perfect crystal, and any on an element, but not those behind its hull of competing phases."]}}